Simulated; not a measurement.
{"material": "ErS on SiGe(110)", "family": "metallic compounds on silicon and germanium", "design": {"semiconductor": "SiGe", "face": "(110)", "contact": "ErS"}, "name": "ErS on SiGe(110)", "semiconductor": "SiGe", "semiconductor_face": "(110)", "contact": "ErS", "contact_structure": "relaxed from COD 1527342", "contact_space_group": "Fm-3m", "spin": "none, so any magnetic order is left out", "terminating_element": null, "segregated_element": null, "method": "Periodic cells of alternating semiconductor and contact, each with two interfaces and its own orientation of the contact, which takes the strain. The learned potential PET-MAD chose each cell's endings and arrangement. Our DFT code then relaxed all but the semiconductor's middle in r²SCAN (PAW, 480 eV). A barrier joins r²SCAN's Fermi level to the bulk's HSE06 band edges through the electrostatic potential in that middle, with spin–orbit coupling in the valence edge. It and the interface energy are means of the cell's two interfaces. The interface energy is against the bulk semiconductor and the strained contact, whose strain energy is the learned potential's, at the chemical potentials given, which are in the middle of any range that is left free, and against the pure element for any added atoms. That with no reservoir has each cell at the potentials that favour it least, of those that the two crystals allow. A relaxation has settled once its forces are under 0.12 eV/Å and the next step promises under 0.03 eV, or once they are under 0.35 eV/Å and two steps have gained under 0.03 eV.", "check_against_measurements": {"summary": "This method failed its comparison with measurements on such contacts. Against published barriers of 12 compound contacts on Si and Ge, half of them sputtered nitrides and most with one reading, it was 0.30 eV off (root mean square). The difference between two contacts was 0.36 eV off, which is worse than the 0.26 eV of predicting none, and had the right sign in only 7 of 18 pairs that differ by 0.2 eV or more. Three of the nitrides, including the worst miss, had an amorphous layer at the interface, which the calculation lacks, but it fails without them too. SiGe and interface energies are unchecked. So these values are this method's, and aren't known to be a real contact's.", "properties": {}}, "known_limit": "Where our DFT code holds a lanthanide's 4f shell in the core, it uses pslibrary's PAW files with an added f projector. That projector was set by agreement with VASP, so a repeat in VASP isn't wholly independent.", "notes": ["the 4f electrons of Er are held in the core, as for a trivalent atom", "every interface is clean and at 0 K; the search lets the outer 3 to 4 Å of each crystal mix, which for a reactive metal can take up most or all of the contact, as that may be only 11 Å thick", "the search is short and can miss the lowest arrangement, and the barriers have no image lowering or band bending", "the k-mesh is shifted to leave out the zone's centre, so states at a band's very edge aren't sampled; a negative barrier means that the Fermi level lies in the band, and its size is rough", "VASP supplied the band edges' small steps from the k-mesh to the true extrema, and the spin–orbit shift", "the learned potential was given Y in place of Er", "SiGe is an ordered crystal, which stands for the alloy with equal parts"], "caution": "Some of these results are doubtful; see the notes after them.", "electron_barrier_eV": 0.89, "hole_barrier_eV": 0.15, "hse06_band_gap_eV": 1.03, "interface_energy_J_per_m2": 0.42, "interface_energy_with_no_reservoir_J_per_m2": 0.7, "values_are": "means over the cells", "cells_without_a_result": 0, "barrier_standard_error_eV": 0.1, "barrier_standard_error_is": "from these cells' scatter", "chemical_potentials_against_the_elements_eV": {"Si": 0.01, "Ge": 0.01, "Er": -2.24, "S": -2.24}, "cells": [{"contact_face": "(100)", "contact_strains_percent": [1.9, -3.9], "area_angstrom2": 87.0, "formula": "Er30Ge52S30Si52", "electron_barrier_eV": 0.99, "hole_barrier_eV": 0.05, "interface_energy_J_per_m2": 0.28, "k_mesh": [4, 2, 1], "largest_force_eV_per_angstrom": 0.066, "relaxation_settled": true, "thickest_mixed_layer_angstrom": 0.0, "contact_atoms": 60, "contact_atoms_over_3.6_angstrom_from_the_semiconductors": 44, "structure_from_the_learned_potential": {"lattice_angstrom": [[7.841, 0.0, 0.0], [0.0, 11.089, 0.0], [-0.019, -0.011, 41.09]], "species": ["S", "S", "Er", "Er", "Er", "Er", "S", "S", "S", "S", "Er", "Er", "S", "S", "S", "S", "Er", "Er", "S", "S", "Er", "Er", "Er", "Er", "Ge", "Ge", "Si", "Si", "Si", "Si", "Ge", "Ge", "Si", "Si", "Ge", "Ge", "Ge", "Ge", "Si", "Si", "Si", "Si", "Ge", "Ge", "Si", "Si", "Ge", "Ge", "Si", "Si", "Si", "Si", "Ge", "Ge", "Ge", "Ge", "Si", "Si", "Si", "Si", "Ge", "Ge", "Ge", "Ge", "Si", "Si", "Si", "Si", "Ge", "Ge", "Ge", "Ge", "Si", "Si", "Si", "Si", "Ge", "Ge", "Ge", "Ge", "Si", "Si", "Si", "Si", "Ge", "Ge", "Ge", "Ge", "Si", "Si", "Si", "Si", "Ge", "Ge", "Ge", "Ge", "Si", "Si", "Si", "Si", "Ge", "Ge", "Ge", "Ge", "Ge", "Ge", "Si", "Si", "Ge", "Ge", "Si", "Si", "Si", "Si", "Ge", "Ge", "Ge", "Ge", "Si", "Si", "Ge", "Ge", "Si", "Si", "Si", "Si", "Ge", "Ge", "Er", "Er", "Er", "Er", "S", "S", "Er", "Er", "S", "S", "S", "S", "Er", "Er", "S", "S", "S", "S", "Er", "Er", "Er", "Er", "S", "S", "Er", "Er", "Er", "Er", "Er", "Er", "S", "S", "S", "S", "S", "S"], "cartesian_positions_angstrom": [[7.848, 1.237, -17.748], [3.927, 1.237, -17.748], [1.967, 3.083, -17.84], [5.888, 3.083, -17.84], [1.968, 6.793, -17.82], [5.888, 6.793, -17.82], [3.928, 8.654, -17.693], [7.848, 8.654, -17.693], [7.847, 4.94, -17.708], [3.927, 4.94, -17.708], [1.968, 10.499, -17.698], [5.889, 10.499, -17.698], [5.886, 3.006, -15.103], [1.965, 3.006, -15.103], [1.965, 6.798, -15.016], [5.886, 6.798, -15.016], [7.845, 4.897, -14.887], [3.925, 4.897, -14.887], [1.967, 10.581, -14.914], [5.888, 10.581, -14.914], [7.846, 8.698, -14.148], [3.925, 8.698, -14.148], [7.845, 1.322, -13.794], [3.924, 1.322, -13.794], [0.015, 4.013, -12.008], [3.935, 4.013, -12.008], [5.89, 8.562, -11.823], [1.969, 8.562, -11.823], [5.893, 2.5, -11.771], [1.972, 2.5, -11.771], [0.008, 10.076, -11.7], [3.929, 10.076, -11.7], [7.846, 5.474, -10.034], [3.926, 5.474, -10.033], [5.887, 6.926, -10.002], [1.968, 6.926, -10.002], [5.889, 1.424, -9.656], [1.968, 1.424, -9.656], [0.006, 0.064, -9.63], [3.926, 0.064, -9.63], [5.886, 8.221, -7.916], [1.965, 8.221, -7.916], [0.005, 4.238, -7.913], [3.926, 4.238, -7.912], [5.885, 2.857, -7.788], [1.964, 2.857, -7.788], [3.927, 9.62, -7.816], [0.007, 9.62, -7.816], [0.002, -0.019, -5.888], [0.002, 5.552, -5.898], [3.923, -0.019, -5.888], [3.923, 5.552, -5.898], [5.885, 6.928, -5.888], [5.885, 1.392, -5.878], [1.964, 6.928, -5.888], [1.964, 1.391, -5.878], [1.96, 2.772, -3.921], [1.96, 8.317, -3.921], [5.881, 2.772, -3.921], [5.881, 8.317, -3.921], [0.0, 9.703, -3.921], [0.0, 4.158, -3.921], [3.921, 9.703, -3.921], [3.921, 4.158, -3.921], [3.921, 5.545, -1.96], [3.921, 0.0, -1.96], [0.0, 5.545, -1.96], [0.0, 0.0, -1.96], [1.96, 1.386, -1.96], [1.96, 6.931, -1.96], [5.881, 1.386, -1.96], [5.881, 6.931, -1.96], [5.881, 8.317, 0.0], [5.881, 2.772, 0.0], [1.96, 8.317, 0.0], [1.96, 2.772, 0.0], [3.921, 4.158, 0.0], [3.921, 9.703, 0.0], [0.0, 4.158, 0.0], [0.0, 9.703, 0.0], [0.0, 0.0, 1.96], [0.0, 5.545, 1.96], [3.921, 0.0, 1.96], [3.921, 5.545, 1.96], [5.881, 6.931, 1.96], [5.881, 1.386, 1.96], [1.96, 6.931, 1.96], [1.96, 1.386, 1.96], [1.96, 2.772, 3.921], [1.96, 8.317, 3.921], [5.881, 2.772, 3.921], [5.881, 8.317, 3.921], [0.0, 9.703, 3.921], [0.0, 4.158, 3.921], [3.921, 9.703, 3.921], [3.921, 4.158, 3.921], [3.916, 5.55, 5.9], [3.918, -0.022, 5.89], [-0.004, 5.55, 5.9], [-0.003, -0.022, 5.89], [1.959, 1.389, 5.877], [1.958, 6.925, 5.886], [5.88, 1.389, 5.878], [5.878, 6.925, 5.886], [3.917, 9.612, 7.815], [-0.004, 9.612, 7.815], [1.954, 2.854, 7.786], [5.874, 2.854, 7.786], [3.915, 4.234, 7.914], [-0.005, 4.234, 7.914], [5.876, 8.213, 7.916], [1.956, 8.213, 7.916], [3.912, 0.057, 9.627], [7.832, 0.057, 9.627], [5.873, 1.416, 9.65], [1.953, 1.416, 9.65], [5.872, 6.92, 10.004], [1.952, 6.92, 10.004], [3.911, 5.467, 10.037], [7.831, 5.467, 10.037], [3.912, 10.072, 11.697], [-0.009, 10.072, 11.697], [1.953, 2.483, 11.768], [5.874, 2.483, 11.768], [1.952, 8.56, 11.82], [5.873, 8.56, 11.82], [3.915, 3.994, 12.005], [-0.005, 3.994, 12.005], [3.905, 1.315, 13.797], [7.826, 1.315, 13.797], [3.904, 8.687, 14.146], [7.825, 8.687, 14.146], [5.866, 10.572, 14.909], [1.946, 10.572, 14.909], [3.903, 4.886, 14.884], [7.824, 4.886, 14.884], [5.864, 6.788, 15.013], [1.943, 6.788, 15.013], [5.865, 2.997, 15.102], [1.944, 2.997, 15.102], [1.945, 10.487, 17.698], [5.866, 10.487, 17.698], [7.825, 4.93, 17.702], [3.905, 4.93, 17.702], [7.825, 8.643, 17.685], [3.905, 8.643, 17.685], [1.945, 6.782, 17.818], [5.866, 6.782, 17.818], [1.945, 3.072, 17.84], [5.866, 3.072, 17.84], [7.825, 1.226, 17.741], [3.905, 1.226, 17.741], [3.909, 1.243, 20.541], [3.909, 8.61, 20.539], [3.91, 4.936, 20.54], [7.83, 1.243, 20.541], [7.829, 8.61, 20.539], [7.83, 4.936, 20.54], [1.948, 3.082, 20.545], [1.947, 10.472, 20.546], [1.948, 6.785, 20.545], [5.869, 3.082, 20.545], [5.868, 10.472, 20.546], [5.869, 6.785, 20.545]]}, "structure_relaxed_in_r2scan": {"lattice_angstrom": [[7.841, 0.0, 0.0], [0.0, 11.089, 0.0], [-0.017, -0.002, 40.923]], "species": ["S", "S", "Er", "Er", "Er", "Er", "S", "S", "S", "S", "Er", "Er", "S", "S", "S", "S", "Er", "Er", "S", "S", "Er", "Er", "Er", "Er", "Ge", "Ge", "Si", "Si", "Si", "Si", "Ge", "Ge", "Si", "Si", "Ge", "Ge", "Ge", "Ge", "Si", "Si", "Si", "Si", "Ge", "Ge", "Si", "Si", "Ge", "Ge", "Si", "Si", "Si", "Si", "Ge", "Ge", "Ge", "Ge", "Si", "Si", "Si", "Si", "Ge", "Ge", "Ge", "Ge", "Si", "Si", "Si", "Si", "Ge", "Ge", "Ge", "Ge", "Si", "Si", "Si", "Si", "Ge", "Ge", "Ge", "Ge", "Si", "Si", "Si", "Si", "Ge", "Ge", "Ge", "Ge", "Si", "Si", "Si", "Si", "Ge", "Ge", "Ge", "Ge", "Si", "Si", "Si", "Si", "Ge", "Ge", "Ge", "Ge", "Ge", "Ge", "Si", "Si", "Ge", "Ge", "Si", "Si", "Si", "Si", "Ge", "Ge", "Ge", "Ge", "Si", "Si", "Ge", "Ge", "Si", "Si", "Si", "Si", "Ge", "Ge", "Er", "Er", "Er", "Er", "S", "S", "Er", "Er", "S", "S", "S", "S", "Er", "Er", "S", "S", "S", "S", "Er", "Er", "Er", "Er", "S", "S", "Er", "Er", "Er", "Er", "Er", "Er", "S", "S", "S", "S", "S", "S"], "cartesian_positions_angstrom": [[7.846, 1.232, -17.702], [3.926, 1.232, -17.702], [1.965, 3.07, -17.752], [5.886, 3.07, -17.752], [1.965, 6.787, -17.74], [5.886, 6.787, -17.74], [3.926, 8.635, -17.628], [7.846, 8.635, -17.627], [7.846, 4.932, -17.652], [3.926, 4.932, -17.652], [1.965, 10.491, -17.618], [5.886, 10.491, -17.618], [5.886, 3.008, -15.078], [1.965, 3.008, -15.078], [1.965, 6.764, -14.998], [5.886, 6.764, -14.998], [7.846, 4.867, -14.823], [3.925, 4.867, -14.823], [1.965, 10.559, -14.916], [5.886, 10.558, -14.916], [7.845, 8.692, -14.121], [3.925, 8.692, -14.121], [7.845, 1.325, -13.719], [3.925, 1.325, -13.719], [0.003, 4.006, -12.014], [3.924, 4.006, -12.014], [5.885, 8.582, -11.854], [1.964, 8.582, -11.854], [5.884, 2.497, -11.778], [1.964, 2.497, -11.778], [0.005, 10.1, -11.719], [3.925, 10.1, -11.719], [7.844, 5.494, -10.022], [3.923, 5.495, -10.022], [5.884, 6.938, -10.03], [1.963, 6.938, -10.03], [5.885, 1.427, -9.663], [1.964, 1.427, -9.663], [0.004, 0.074, -9.627], [3.924, 0.074, -9.627], [5.884, 8.229, -7.925], [1.963, 8.229, -7.925], [0.003, 4.239, -7.91], [3.923, 4.239, -7.91], [5.883, 2.859, -7.794], [1.963, 2.859, -7.794], [3.924, 9.621, -7.827], [0.003, 9.621, -7.827], [0.002, -0.018, -5.892], [0.002, 5.559, -5.896], [3.922, -0.018, -5.892], [3.922, 5.559, -5.896], [5.883, 6.932, -5.897], [5.883, 1.394, -5.886], [1.962, 6.932, -5.897], [1.962, 1.394, -5.886], [1.96, 2.772, -3.921], [1.96, 8.317, -3.921], [5.881, 2.772, -3.921], [5.881, 8.317, -3.921], [0.0, 9.703, -3.921], [0.0, 4.158, -3.921], [3.921, 9.703, -3.921], [3.921, 4.158, -3.921], [3.921, 5.545, -1.96], [3.921, 0.0, -1.96], [0.0, 5.545, -1.96], [0.0, 0.0, -1.96], [1.96, 1.386, -1.96], [1.96, 6.931, -1.96], [5.881, 1.386, -1.96], [5.881, 6.931, -1.96], [5.881, 8.317, 0.0], [5.881, 2.772, 0.0], [1.96, 8.317, 0.0], [1.96, 2.772, 0.0], [3.921, 4.158, 0.0], [3.921, 9.703, 0.0], [0.0, 4.158, 0.0], [0.0, 9.703, 0.0], [0.0, 0.0, 1.96], [0.0, 5.545, 1.96], [3.921, 0.0, 1.96], [3.921, 5.545, 1.96], [5.881, 6.931, 1.96], [5.881, 1.386, 1.96], [1.96, 6.931, 1.96], [1.96, 1.386, 1.96], [1.96, 2.772, 3.921], [1.96, 8.317, 3.921], [5.881, 2.772, 3.921], [5.881, 8.317, 3.921], [0.0, 9.703, 3.921], [0.0, 4.158, 3.921], [3.921, 9.703, 3.921], [3.921, 4.158, 3.921], [3.918, 5.557, 5.898], [3.918, -0.02, 5.895], [-0.002, 5.557, 5.898], [-0.002, -0.02, 5.895], [1.958, 1.394, 5.888], [1.958, 6.93, 5.898], [5.879, 1.393, 5.888], [5.879, 6.93, 5.898], [3.916, 9.62, 7.832], [-0.004, 9.62, 7.832], [1.956, 2.856, 7.8], [5.876, 2.856, 7.8], [3.916, 4.238, 7.915], [-0.004, 4.238, 7.915], [5.876, 8.226, 7.928], [1.956, 8.226, 7.928], [3.914, 0.071, 9.634], [7.834, 0.071, 9.634], [5.874, 1.425, 9.672], [1.953, 1.425, 9.672], [5.874, 6.936, 10.036], [1.953, 6.936, 10.036], [3.913, 5.492, 10.028], [7.834, 5.492, 10.028], [3.913, 10.099, 11.729], [-0.008, 10.099, 11.729], [1.951, 2.494, 11.789], [5.872, 2.494, 11.789], [1.952, 8.58, 11.862], [5.872, 8.58, 11.862], [3.912, 4.006, 12.026], [-0.009, 4.006, 12.026], [3.91, 1.323, 13.732], [7.831, 1.323, 13.732], [3.909, 8.689, 14.13], [7.829, 8.689, 14.13], [5.87, 10.554, 14.931], [1.949, 10.554, 14.931], [3.907, 4.864, 14.84], [7.828, 4.864, 14.84], [5.868, 6.762, 15.019], [1.947, 6.762, 15.019], [5.868, 3.004, 15.096], [1.948, 3.004, 15.096], [1.947, 10.487, 17.636], [5.868, 10.487, 17.636], [7.828, 4.929, 17.674], [3.907, 4.929, 17.674], [7.828, 8.632, 17.659], [3.907, 8.632, 17.659], [1.947, 6.784, 17.765], [5.867, 6.784, 17.765], [1.947, 3.066, 17.774], [5.867, 3.066, 17.774], [7.828, 1.227, 17.729], [3.907, 1.227, 17.729], [3.908, 1.227, 20.477], [3.908, 8.612, 20.48], [3.907, 4.938, 20.477], [7.828, 1.227, 20.477], [7.828, 8.612, 20.48], [7.828, 4.938, 20.477], [1.947, 3.08, 20.475], [1.947, 10.466, 20.476], [1.947, 6.778, 20.476], [5.868, 3.08, 20.475], [5.868, 10.466, 20.476], [5.868, 6.778, 20.476]]}}, {"contact_face": "(100)", "contact_strains_percent": [1.9, -3.9], "area_angstrom2": 87.0, "formula": "Er30Ge52S30Si52", "electron_barrier_eV": 0.99, "hole_barrier_eV": 0.04, "interface_energy_J_per_m2": 0.27, "k_mesh": [6, 2, 1], "largest_force_eV_per_angstrom": 0.074, "relaxation_settled": true, "thickest_mixed_layer_angstrom": 0.0, "contact_atoms": 60, "contact_atoms_over_3.6_angstrom_from_the_semiconductors": 42, "structure_from_the_learned_potential": {"lattice_angstrom": [[0.0, 5.545, 0.0], [-15.682, 0.0, 0.0], [-6.549, -2.788, 41.089]], "species": ["Er", "S", "Er", "Er", "S", "S", "Er", "S", "Er", "Er", "S", "S", "S", "S", "S", "S", "S", "S", "Er", "Er", "Er", "Er", "Er", "Er", "Ge", "Ge", "Si", "Si", "Si", "Si", "Ge", "Ge", "Si", "Si", "Ge", "Ge", "Ge", "Ge", "Si", "Si", "Si", "Si", "Si", "Si", "Ge", "Ge", "Ge", "Ge", "Si", "Si", "Si", "Si", "Ge", "Ge", "Ge", "Ge", "Si", "Si", "Si", "Si", "Ge", "Ge", "Ge", "Ge", "Si", "Si", "Si", "Si", "Ge", "Ge", "Ge", "Ge", "Si", "Si", "Si", "Si", "Ge", "Ge", "Ge", "Ge", "Si", "Si", "Si", "Si", "Ge", "Ge", "Ge", "Ge", "Si", "Si", "Si", "Si", "Ge", "Ge", "Ge", "Ge", "Si", "Si", "Si", "Si", "Ge", "Ge", "Ge", "Ge", "Ge", "Ge", "Ge", "Ge", "Si", "Si", "Si", "Si", "Si", "Si", "Ge", "Ge", "Ge", "Ge", "Si", "Si", "Ge", "Ge", "Si", "Si", "Si", "Si", "Ge", "Ge", "Er", "Er", "Er", "Er", "Er", "Er", "S", "S", "S", "S", "S", "S", "S", "S", "Er", "Er", "S", "Er", "S", "S", "S", "Er", "Er", "Er", "Er", "Er", "Er", "Er", "Er", "Er", "S", "S", "S", "S", "S", "S"], "cartesian_positions_angstrom": [[-0.055, 3.493, -17.851], [-0.056, 0.724, -17.736], [-5.287, 3.454, -17.83], [-10.508, 3.462, -17.84], [-5.284, 0.681, -17.712], [-10.511, 0.69, -17.726], [-7.897, 0.665, -17.802], [-7.899, 3.435, -17.678], [-13.126, 0.721, -17.783], [-2.669, 0.712, -17.774], [-13.124, 3.495, -17.651], [-2.671, 3.486, -17.645], [-0.052, 3.568, -15.119], [-5.299, 3.414, -15.087], [-10.498, 3.436, -15.092], [-7.903, 0.58, -15.013], [-13.119, 0.768, -14.978], [-2.676, 0.75, -14.962], [-2.663, 3.546, -14.485], [-13.13, 3.578, -14.468], [-7.895, 3.267, -14.345], [-10.497, 0.612, -13.985], [-5.309, 0.554, -13.964], [-0.049, 1.021, -13.862], [-11.701, 4.172, -11.898], [-3.989, 4.148, -11.891], [-9.76, 2.652, -11.876], [-5.916, 2.609, -11.86], [-1.819, 2.792, -11.839], [-13.848, 2.776, -11.827], [-15.666, 4.409, -11.807], [-7.803, 4.233, -11.763], [-3.907, 5.512, -9.895], [-11.766, 5.522, -9.894], [-1.959, 1.417, -9.846], [-9.788, 1.368, -9.837], [-13.712, 1.416, -9.832], [-5.877, 1.36, -9.814], [-7.834, 5.515, -9.774], [-15.678, 5.589, -9.759], [-9.811, 2.754, -7.867], [-5.862, 2.757, -7.858], [-1.967, 2.778, -7.861], [-13.706, 2.785, -7.856], [-11.754, 4.18, -7.879], [-3.912, 4.177, -7.876], [0.004, 4.165, -7.834], [-7.837, 4.126, -7.825], [-11.76, -0.004, -5.894], [-7.84, -0.002, -5.883], [-3.917, -0.004, -5.893], [0.002, 0.003, -5.877], [-13.715, 1.392, -5.89], [-9.803, 1.389, -5.887], [-5.872, 1.387, -5.884], [-1.959, 1.392, -5.89], [-9.802, 2.772, -3.921], [-5.881, 2.772, -3.921], [-1.96, 2.772, -3.921], [-13.722, 2.772, -3.921], [-11.762, 4.158, -3.921], [-7.841, 4.158, -3.921], [-3.921, 4.158, -3.921], [0.0, 4.158, -3.921], [-7.841, 0.0, -1.96], [-3.921, 0.0, -1.96], [0.0, 0.0, -1.96], [-11.762, 0.0, -1.96], [-9.802, 1.386, -1.96], [-5.881, 1.386, -1.96], [-1.96, 1.386, -1.96], [-13.722, 1.386, -1.96], [-5.881, 2.772, 0.0], [-1.96, 2.772, 0.0], [-13.722, 2.772, 0.0], [-9.802, 2.772, 0.0], [-7.841, 4.158, 0.0], [-3.921, 4.158, 0.0], [0.0, 4.158, 0.0], [-11.762, 4.158, 0.0], [-3.921, 0.0, 1.96], [0.0, 0.0, 1.96], [-11.762, 0.0, 1.96], [-7.841, 0.0, 1.96], [-5.881, 1.386, 1.96], [-1.96, 1.386, 1.96], [-13.722, 1.386, 1.96], [-9.802, 1.386, 1.96], [-1.96, 2.772, 3.921], [-13.722, 2.772, 3.921], [-9.802, 2.772, 3.921], [-5.881, 2.772, 3.921], [-3.921, 4.158, 3.921], [0.0, 4.158, 3.921], [-11.762, 4.158, 3.921], [-7.841, 4.158, 3.921], [-0.003, -0.006, 5.894], [-11.766, -0.004, 5.884], [-7.843, -0.006, 5.894], [-3.924, 0.001, 5.877], [-1.958, 1.39, 5.889], [-13.729, 1.386, 5.886], [-9.798, 1.384, 5.883], [-5.886, 1.391, 5.891], [-11.767, 4.12, 7.824], [-3.927, 4.16, 7.833], [-7.844, 4.173, 7.877], [-15.684, 4.176, 7.879], [-1.954, 2.781, 7.855], [-5.899, 2.774, 7.862], [-9.792, 2.752, 7.858], [-13.741, 2.75, 7.866], [-3.93, 5.586, 9.755], [-11.768, 5.506, 9.775], [-9.812, 1.35, 9.812], [-1.965, 1.411, 9.83], [-13.722, 1.359, 9.834], [-5.895, 1.411, 9.846], [-0.018, 5.514, 9.897], [-7.842, 5.504, 9.898], [-11.739, 4.22, 11.76], [-3.922, 4.401, 11.798], [-2.106, 2.767, 11.828], [-5.755, 2.782, 11.84], [-9.852, 2.596, 11.859], [-13.698, 2.637, 11.874], [-7.927, 4.134, 11.891], [-15.638, 4.156, 11.896], [-3.987, 1.0, 13.866], [-9.245, 0.543, 13.965], [-14.433, 0.595, 13.984], [-11.83, 3.251, 14.342], [-1.384, 3.555, 14.474], [-6.605, 3.526, 14.493], [-6.613, 0.732, 14.963], [-1.373, 0.748, 14.975], [-11.839, 0.564, 15.012], [-14.433, 3.419, 15.087], [-9.238, 3.402, 15.094], [-3.991, 3.554, 15.114], [-6.61, 3.473, 17.641], [-1.38, 3.474, 17.645], [-6.607, 0.7, 17.775], [-1.381, 0.7, 17.784], [-11.835, 3.418, 17.676], [-11.835, 0.648, 17.805], [-9.223, 0.668, 17.724], [-14.449, 0.668, 17.71], [-3.994, 0.707, 17.726], [-14.446, 3.44, 17.833], [-9.225, 3.44, 17.843], [-3.993, 3.476, 17.847], [-11.833, 3.435, 20.536], [-9.22, 0.679, 20.562], [-1.379, 3.455, 20.521], [-14.447, 0.664, 20.548], [-6.606, 3.47, 20.516], [-3.993, 0.7, 20.56], [-9.22, 3.452, 20.577], [-6.607, 0.698, 20.512], [-14.448, 3.437, 20.56], [-11.834, 0.663, 20.535], [-3.992, 3.472, 20.575], [-1.379, 0.683, 20.521]]}, "structure_relaxed_in_r2scan": {"lattice_angstrom": [[0.0, 5.545, 0.0], [-15.682, 0.0, 0.0], [-6.554, -2.787, 40.854]], "species": ["Er", "S", "Er", "Er", "S", "S", "Er", "S", "Er", "Er", "S", "S", "S", "S", "S", "S", "S", "S", "Er", "Er", "Er", "Er", "Er", "Er", "Ge", "Ge", "Si", "Si", "Si", "Si", "Ge", "Ge", "Si", "Si", "Ge", "Ge", "Ge", "Ge", "Si", "Si", "Si", "Si", "Si", "Si", "Ge", "Ge", "Ge", "Ge", "Si", "Si", "Si", "Si", "Ge", "Ge", "Ge", "Ge", "Si", "Si", "Si", "Si", "Ge", "Ge", "Ge", "Ge", "Si", "Si", "Si", "Si", "Ge", "Ge", "Ge", "Ge", "Si", "Si", "Si", "Si", "Ge", "Ge", "Ge", "Ge", "Si", "Si", "Si", "Si", "Ge", "Ge", "Ge", "Ge", "Si", "Si", "Si", "Si", "Ge", "Ge", "Ge", "Ge", "Si", "Si", "Si", "Si", "Ge", "Ge", "Ge", "Ge", "Ge", "Ge", "Ge", "Ge", "Si", "Si", "Si", "Si", "Si", "Si", "Ge", "Ge", "Ge", "Ge", "Si", "Si", "Ge", "Ge", "Si", "Si", "Si", "Si", "Ge", "Ge", "Er", "Er", "Er", "Er", "Er", "Er", "S", "S", "S", "S", "S", "S", "S", "S", "Er", "Er", "S", "Er", "S", "S", "S", "Er", "Er", "Er", "Er", "Er", "Er", "Er", "Er", "Er", "S", "S", "S", "S", "S", "S"], "cartesian_positions_angstrom": [[-0.056, 3.493, -17.764], [-0.056, 0.723, -17.654], [-5.288, 3.456, -17.75], [-10.508, 3.464, -17.762], [-5.284, 0.683, -17.632], [-10.512, 0.691, -17.646], [-7.898, 0.667, -17.721], [-7.899, 3.438, -17.605], [-13.125, 0.721, -17.704], [-2.67, 0.715, -17.695], [-13.123, 3.493, -17.584], [-2.671, 3.486, -17.574], [-0.054, 3.568, -15.083], [-5.3, 3.41, -15.058], [-10.5, 3.433, -15.067], [-7.905, 0.567, -14.986], [-13.111, 0.779, -14.94], [-2.681, 0.754, -14.923], [-2.661, 3.551, -14.437], [-13.137, 3.588, -14.425], [-7.897, 3.253, -14.345], [-10.498, 0.607, -13.959], [-5.311, 0.546, -13.932], [-0.049, 1.044, -13.827], [-11.704, 4.176, -11.918], [-3.99, 4.154, -11.906], [-9.752, 2.632, -11.9], [-5.916, 2.581, -11.877], [-1.795, 2.804, -11.852], [-13.884, 2.789, -11.842], [-15.67, 4.468, -11.82], [-7.791, 4.232, -11.797], [-3.902, 5.507, -9.885], [-11.769, 5.518, -9.891], [-1.959, 1.428, -9.851], [-9.785, 1.359, -9.85], [-13.713, 1.43, -9.84], [-5.879, 1.345, -9.821], [-7.833, 5.505, -9.784], [-15.675, 5.608, -9.753], [-9.812, 2.748, -7.871], [-5.861, 2.751, -7.862], [-1.969, 2.782, -7.859], [-13.703, 2.791, -7.857], [-11.754, 4.179, -7.876], [-3.914, 4.173, -7.87], [0.003, 4.167, -7.84], [-7.839, 4.116, -7.839], [-11.757, -0.002, -5.893], [-7.84, -0.008, -5.893], [-3.918, -0.002, -5.892], [0.003, 0.002, -5.879], [-13.715, 1.392, -5.895], [-9.802, 1.386, -5.889], [-5.875, 1.384, -5.886], [-1.96, 1.39, -5.893], [-9.802, 2.772, -3.921], [-5.881, 2.772, -3.921], [-1.96, 2.772, -3.921], [-13.722, 2.772, -3.921], [-11.762, 4.158, -3.921], [-7.841, 4.158, -3.921], [-3.921, 4.158, -3.921], [0.0, 4.158, -3.921], [-7.841, 0.0, -1.96], [-3.921, 0.0, -1.96], [0.0, 0.0, -1.96], [-11.762, 0.0, -1.96], [-9.802, 1.386, -1.96], [-5.881, 1.386, -1.96], [-1.96, 1.386, -1.96], [-13.722, 1.386, -1.96], [-5.881, 2.772, 0.0], [-1.96, 2.772, 0.0], [-13.722, 2.772, 0.0], [-9.802, 2.772, 0.0], [-7.841, 4.158, 0.0], [-3.921, 4.158, 0.0], [0.0, 4.158, 0.0], [-11.762, 4.158, 0.0], [-3.921, 0.0, 1.96], [0.0, 0.0, 1.96], [-11.762, 0.0, 1.96], [-7.841, 0.0, 1.96], [-5.881, 1.386, 1.96], [-1.96, 1.386, 1.96], [-13.722, 1.386, 1.96], [-9.802, 1.386, 1.96], [-1.96, 2.772, 3.921], [-13.722, 2.772, 3.921], [-9.802, 2.772, 3.921], [-5.881, 2.772, 3.921], [-3.921, 4.158, 3.921], [0.0, 4.158, 3.921], [-11.762, 4.158, 3.921], [-7.841, 4.158, 3.921], [0.0, -0.004, 5.896], [-11.765, -0.011, 5.896], [-7.844, -0.004, 5.895], [-3.922, -0.001, 5.882], [-1.958, 1.39, 5.897], [-13.728, 1.384, 5.891], [-9.8, 1.383, 5.888], [-5.885, 1.389, 5.896], [-11.768, 4.113, 7.844], [-3.926, 4.164, 7.845], [-7.842, 4.169, 7.876], [-15.682, 4.175, 7.88], [-1.95, 2.787, 7.862], [-5.897, 2.778, 7.865], [-9.79, 2.747, 7.867], [-13.74, 2.744, 7.876], [-3.925, 5.602, 9.762], [-11.764, 5.499, 9.793], [-9.811, 1.341, 9.829], [-1.962, 1.424, 9.846], [-13.717, 1.355, 9.857], [-5.891, 1.424, 9.859], [-0.018, 5.512, 9.899], [-7.834, 5.502, 9.894], [-11.723, 4.225, 11.808], [-3.92, 4.46, 11.83], [-2.135, 2.78, 11.853], [-5.729, 2.797, 11.866], [-9.849, 2.574, 11.889], [-13.686, 2.624, 11.91], [-7.925, 4.149, 11.918], [-15.638, 4.17, 11.93], [-3.989, 1.031, 13.842], [-9.254, 0.534, 13.944], [-14.436, 0.598, 13.973], [-11.834, 3.243, 14.356], [-1.395, 3.578, 14.439], [-6.604, 3.538, 14.454], [-6.624, 0.742, 14.947], [-1.369, 0.768, 14.96], [-11.843, 0.556, 15.01], [-14.438, 3.42, 15.083], [-9.24, 3.4, 15.09], [-3.996, 3.555, 15.102], [-6.612, 3.473, 17.608], [-1.381, 3.479, 17.608], [-6.61, 0.701, 17.727], [-1.383, 0.708, 17.732], [-11.837, 3.425, 17.64], [-11.837, 0.654, 17.753], [-9.224, 0.673, 17.681], [-14.451, 0.674, 17.667], [-3.996, 0.71, 17.683], [-14.448, 3.447, 17.782], [-9.228, 3.445, 17.792], [-3.995, 3.481, 17.789], [-11.837, 3.442, 20.448], [-9.223, 0.68, 20.46], [-1.382, 3.456, 20.433], [-14.451, 0.672, 20.446], [-6.61, 3.474, 20.436], [-3.996, 0.703, 20.452], [-9.223, 3.454, 20.476], [-6.61, 0.7, 20.415], [-14.451, 3.446, 20.46], [-11.837, 0.671, 20.433], [-3.996, 3.474, 20.469], [-1.382, 0.685, 20.416]]}}, {"contact_face": "(110)", "contact_strains_percent": [1.9, 1.9], "area_angstrom2": 43.5, "formula": "Er12Ge26S14Si26", "electron_barrier_eV": 0.69, "hole_barrier_eV": 0.35, "interface_energy_J_per_m2": 0.72, "k_mesh": [4, 4, 1], "largest_force_eV_per_angstrom": 0.042, "relaxation_settled": true, "thickest_mixed_layer_angstrom": 0.0, "contact_atoms": 26, "contact_atoms_over_3.6_angstrom_from_the_semiconductors": 20, "structure_from_the_learned_potential": {"lattice_angstrom": [[3.921, 5.545, 0.0], [-3.921, 5.545, 0.0], [-0.015, -5.553, 39.331]], "species": ["S", "S", "Er", "Er", "Er", "S", "S", "Ge", "Ge", "Si", "Si", "Ge", "Si", "Si", "Ge", "Si", "Si", "Ge", "Ge", "Si", "Si", "Ge", "Ge", "Si", "Si", "Ge", "Ge", "Si", "Si", "Ge", "Ge", "Si", "Si", "Ge", "Ge", "Si", "Si", "Ge", "Ge", "Si", "Si", "Ge", "Ge", "Si", "Si", "Ge", "Ge", "Ge", "Ge", "Si", "Si", "Ge", "Si", "Si", "Ge", "Si", "Si", "Ge", "Ge", "S", "S", "Er", "Er", "Er", "S", "S", "Er", "Er", "S", "S", "Er", "Er", "S", "S", "Er", "Er", "S", "S"], "cartesian_positions_angstrom": [[0.006, 4.863, -15.809], [0.014, 10.408, -15.809], [-0.004, 2.095, -15.703], [0.024, 7.64, -15.702], [-1.951, 4.835, -13.883], [-1.951, 7.52, -13.802], [1.972, 7.56, -13.785], [0.006, 9.852, -11.867], [0.013, 4.307, -11.864], [1.97, 2.951, -11.744], [-1.95, 2.841, -11.629], [-1.956, 6.941, -9.862], [-0.018, 5.52, -9.819], [0.026, 11.062, -9.82], [1.966, 6.858, -9.782], [-1.956, 8.319, -7.88], [1.965, 8.306, -7.858], [-0.0, 4.162, -7.841], [0.013, 9.706, -7.841], [-3.916, 5.544, -5.882], [-0.0, 5.544, -5.882], [-1.957, 6.938, -5.898], [1.964, 6.928, -5.885], [-1.96, 8.317, -3.921], [-1.96, 2.772, -3.921], [0.0, 9.703, -3.921], [0.0, 4.158, -3.921], [0.0, 0.0, -1.96], [0.0, 5.545, -1.96], [-1.96, 6.931, -1.96], [1.96, 6.931, -1.96], [-1.96, 8.317, 0.0], [-1.96, 2.772, 0.0], [0.0, 9.703, 0.0], [0.0, 4.158, 0.0], [-3.921, 5.545, 1.96], [0.0, 5.545, 1.96], [-1.96, 6.931, 1.96], [1.96, 6.931, 1.96], [1.96, 2.772, 3.921], [-1.96, 2.772, 3.921], [0.0, 9.703, 3.921], [0.0, 4.158, 3.921], [-3.927, 5.544, 5.88], [-0.001, 5.544, 5.88], [-1.962, 6.928, 5.886], [1.958, 6.938, 5.898], [0.003, 4.162, 7.84], [-0.011, 9.707, 7.84], [-1.966, 8.308, 7.856], [1.955, 8.321, 7.878], [-1.969, 6.855, 9.778], [-0.032, 11.061, 9.82], [0.011, 5.515, 9.822], [1.951, 6.938, 9.856], [-1.964, 8.374, 11.633], [-1.964, 2.939, 11.745], [0.0, 9.843, 11.863], [-0.007, 4.296, 11.865], [-1.965, 7.545, 13.788], [1.954, 7.508, 13.807], [1.957, 4.821, 13.887], [0.009, 2.084, 15.706], [-0.02, 7.627, 15.708], [-0.002, 4.851, 15.809], [-0.009, 10.397, 15.813], [1.955, 4.854, 17.782], [-1.964, 4.855, 17.737], [1.956, 7.635, 17.663], [-1.965, 7.623, 17.675], [-0.006, 2.079, 19.666], [-0.002, 7.623, 19.666], [-0.024, 4.853, 19.668], [0.015, 10.398, 19.666], [1.956, 4.855, 21.55], [-1.964, 4.855, 21.593], [1.956, 7.635, 21.672], [-1.965, 7.623, 21.661]]}, "structure_relaxed_in_r2scan": {"lattice_angstrom": [[3.921, 5.545, 0.0], [-3.921, 5.545, 0.0], [-0.011, -5.547, 39.032]], "species": ["S", "S", "Er", "Er", "Er", "S", "S", "Ge", "Ge", "Si", "Si", "Ge", "Si", "Si", "Ge", "Si", "Si", "Ge", "Ge", "Si", "Si", "Ge", "Ge", "Si", "Si", "Ge", "Ge", "Si", "Si", "Ge", "Ge", "Si", "Si", "Ge", "Ge", "Si", "Si", "Ge", "Ge", "Si", "Si", "Ge", "Ge", "Si", "Si", "Ge", "Ge", "Ge", "Ge", "Si", "Si", "Ge", "Si", "Si", "Ge", "Si", "Si", "Ge", "Ge", "S", "S", "Er", "Er", "Er", "S", "S", "Er", "Er", "S", "S", "Er", "Er", "S", "S", "Er", "Er", "S", "S"], "cartesian_positions_angstrom": [[-0.007, 4.839, -15.753], [0.019, 10.383, -15.753], [-0.01, 2.073, -15.616], [0.022, 7.617, -15.616], [-1.955, 4.823, -13.831], [-1.954, 7.498, -13.776], [1.966, 7.599, -13.761], [0.002, 9.857, -11.84], [0.008, 4.312, -11.839], [1.965, 2.946, -11.709], [-1.956, 2.867, -11.571], [-1.957, 6.944, -9.837], [-0.022, 5.524, -9.792], [0.03, 11.069, -9.793], [1.964, 6.856, -9.761], [-1.958, 8.328, -7.865], [1.963, 8.309, -7.839], [-0.006, 4.164, -7.832], [0.012, 9.708, -7.832], [-3.915, 5.542, -5.876], [-0.002, 5.542, -5.876], [-1.959, 6.941, -5.893], [1.962, 6.927, -5.877], [-1.96, 8.317, -3.921], [-1.96, 2.772, -3.921], [0.0, 9.703, -3.921], [0.0, 4.158, -3.921], [0.0, 0.0, -1.96], [0.0, 5.545, -1.96], [-1.96, 6.931, -1.96], [1.96, 6.931, -1.96], [-1.96, 8.317, 0.0], [-1.96, 2.772, 0.0], [0.0, 9.703, 0.0], [0.0, 4.158, 0.0], [-3.921, 5.545, 1.96], [0.0, 5.545, 1.96], [-1.96, 6.931, 1.96], [1.96, 6.931, 1.96], [1.96, 2.772, 3.921], [-1.96, 2.772, 3.921], [0.0, 9.703, 3.921], [0.0, 4.158, 3.921], [-3.926, 5.537, 5.885], [0.003, 5.537, 5.885], [-1.961, 6.926, 5.884], [1.959, 6.941, 5.9], [0.007, 4.16, 7.848], [-0.011, 9.705, 7.848], [-1.962, 8.302, 7.856], [1.958, 8.322, 7.881], [-1.963, 6.852, 9.788], [-0.03, 11.062, 9.817], [0.024, 5.517, 9.816], [1.957, 6.942, 9.863], [-1.964, 8.406, 11.607], [-1.964, 2.943, 11.744], [-0.004, 9.856, 11.872], [-0.004, 4.311, 11.872], [-1.965, 7.602, 13.81], [1.956, 7.498, 13.823], [1.956, 4.822, 13.875], [0.011, 2.071, 15.667], [-0.021, 7.615, 15.667], [0.01, 4.837, 15.81], [-0.02, 10.382, 15.81], [1.955, 4.847, 17.724], [-1.965, 4.862, 17.68], [1.955, 7.632, 17.62], [-1.965, 7.624, 17.609], [0.019, 2.076, 19.549], [-0.03, 7.621, 19.549], [-0.027, 4.853, 19.547], [0.017, 10.398, 19.547], [1.956, 4.846, 21.369], [-1.966, 4.86, 21.414], [1.955, 7.63, 21.472], [-1.965, 7.623, 21.484]]}}], "notes_on_the_results": {"notes": ["at hole barriers under 0.13 eV the Fermi level is inside r²SCAN's own valence band, whose holes may hold the barrier up", "the search could add or remove atoms at the chemical potentials given, as if from a reservoir, and the interface energy includes what that gained; had the two crystals been their only source, with pure elements left over, the same cells would give 0.70 J/m², or less if those elements reacted in turn"]}, "run_times": ["structure search with the learned potential PET-MAD, 4 runs (78 to 164 atoms): 285 to 513 s each on 16 vCPUs (AMD EPYC, Intel Xeon).", "r²SCAN relaxation in our DFT code, 3 runs (78 to 164 atoms): 67 to 158 s each on 16 vCPUs (AMD EPYC, Intel Xeon).", "r²SCAN single point in our DFT code (164 atoms): 482 s on 16 vCPUs (AMD EPYC).", "r²SCAN single point in our DFT code, 2 runs (78 to 164 atoms): 110 to 168 s each on 16 vCPUs (AMD EPYC)."]}